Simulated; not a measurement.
{"formula": "Zr8C5N3", "space_group": "R-3m", "property": "vacancy", "of": {"defect": "N vacancy", "charge": 0}, "method": {"name": "r²SCAN supercell, relaxed in a fixed cell", "program": "dft", "known_error": "In 25 pure metals the vacancy's energy was 0.3 eV from the measured one on average and up to 1.1 eV off; no alloy or metallic compound was checked, and of magnetic compounds only two oxides, whose O vacancies were 0.3 and 0.9 eV too high."}, "notes": ["It is in a supercell of 64 atoms that repeats every 9.3 Å.", "In the compound the chemical potential of N is at most its element's, and wherever it is lower, the vacancy costs less by as much."], "values": {"formation_energy_with_its_atom_put_in_its_element_eV": 3.47, "the_same_with_no_atom_moved_eV": 3.98, "element_as": "N₂ molecules", "change_of_net_moment_muB": 0.0}, "structure": {"cell": {"a": 6.599, "c": 16.167}, "sites": [["Zr", "6c", 0, 0, 0.2489], ["Zr", "18h", 0.1663, 0.8337, 0.0837], ["C", "3a", 0, 0, 0], ["C", "3b", 0, 0, 0.5], ["C", "9d", 0.5, 0, 0.5], ["N", "9e", 0.5, 0, 0]], "relaxed_in": "r²SCAN", "starting_structure": "a guess, made by putting other elements into another crystal's structure, and relaxing or resizing it with learned potentials"}, "ground_state": {"method": "r²SCAN", "program": "dft", "energy_above_hull_meV_per_atom": 6, "magnetic_order": "none"}, "notes_on_the_results": {"notes": ["Relaxing moves the nearest atoms: 6 Zr by 0.09 Å outwards.", "A learned potential (PET-OMat) gave DFT its first guess, and found no other low minimum by pushing the atoms around this vacancy."]}, "run_times": {"this_property": ["The learned potential PET-OMat, relaxations of a supercell with a vacancy (63 atoms, 1 defect position): 34 s on 16 vCPUs (AMD EPYC).", "r²SCAN relaxation in a fixed cell, 2 runs (3×3×3 k-mesh, 4 steps): 17 s (64 atoms) and 41 s (63 atoms) on 16 vCPUs.", "r²SCAN single point, 5 runs: from 18 s (16 atoms, 784 k-points) to 4.0 min (63 atoms, 196 k-points) on 16 vCPUs (Intel Xeon), summing to 6.2 min.", "r²SCAN single point (16 atoms, 108 k-points): 16 s on 4 vCPUs (Intel Xeon).", "Together these used 2.1 vCPU-hours.", "Its runs, timed or not, include those on the perfect crystal, but not any shared ones behind its element's energy."]}}